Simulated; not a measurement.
{"defect": "a regular O atom, as a place where a carrier may trap itself", "place": "3.6 Å into the amorphous HfO₂ from interface 2, amorphous InGaZn₄O₇ over amorphous HfO₂", "stack": "amorphous HfO₂ on amorphous InGaZn₄O₇", "series": ["regular sites of one stack as traps, in a stack of amorphous HfO₂ on amorphous InGaZn₄O₇"], "model": "The clean cell has 263 atoms and is 11.0 × 11.0 Å in the plane. It repeats 14 Å of amorphous InGaZn₄O₇ and 12 Å of amorphous HfO₂, with no vacuum. The periodic stack has 14 Å of amorphous InGaZn₄O₇ and 12 Å of amorphous HfO₂, with two abrupt interfaces and no hydrogen. Both glasses were melted and quenched together, with walls to keep their cations from mixing, on the learned potential NEP89, and then annealed on the learned potential PET-MAD, while a restraint kept the layers from polarising along the normal. This one was chosen from 10 that r²SCAN relaxed, by their energies, gaps, built-in fields and odd coordinations. r²SCAN aged it by keeping whichever of 560 local disturbances lowered it, and relaxed its atoms and its period at a fixed area. It is one model of many possible local structures.", "method": "Plane-wave PAW DFT in our DFT code, with waves that fade out about a cutoff of 510 eV and end at 561, the one k-point (¼, ¼, ¼) and 0.01 eV of Gaussian smearing. The meta-GGA r²SCAN and the screened hybrid HSE06 each relaxed all the atoms, at a fixed lattice. The learned potential PET-MAD, which knows no charge, relaxed 42 starts near this site and proposed 8 forms. Rough neutral single points, and then the relaxed states' orbitals, suggested which charges could be stable with the Fermi level between about -0.2 and 4.1 eV on HSE06's scale below. No charge past ±4 was tried, nor past ±2 in a cell that differs from the clean one only by an O atom or an added H. r²SCAN relaxed the likeliest forms, and some that were built by rule, with the charge +2, +1 or 0. In each charge that it held, it also relaxed any new form among the lowest two that another learned potential found from those forms and 32 or more distortions. That search had two rounds, whose starts and forms are counted together, repeats included. The second had more and other distortions, and handed up to twice as many forms to r²SCAN. HSE06 relaxed the lowest of them and further starts, with the charge +2, +1 or 0. Each charge's lowest state was then solved again, in every functional, with a free spin and a search for lower electronic states. A charge counts only if it stays at the defect. Its periodic images are removed by this study's own solution of Komsa and Pasquarello's model, with a Gaussian charge and a fitted dipole between layers of calculated permittivity, lined up at the far atoms. As a check, HSE06 relaxed each state again in a cell of twice the area, without that search. A layer's band edges are calculated apart, in the same functional on a k-mesh, and lined up by the potential at its inner atoms. They are the bulk material's, and lack a thin layer's confinement, though a monolayer's are those of the lone sheet. A crystal's have r²SCAN's shift from spin–orbit coupling, which nothing else has, and a glass's lie in the tails of its bands. No energy has vibrations or temperature.", "known_errors": "Against 10 measured levels of dangling bonds at Si and SiC under SiO₂, HSE06 was 0.58 eV off on average (28% of the gap). That failed our check, as it did no better between like cases than predicting no change. On Si its +1/0 levels were on average 0.31 eV too low (28%), and its 0/−1 levels 0.13 eV too high (12%). On SiC those of a C adatom over a second-layer C, which may not be the measured centre, were 2.01 eV too high (62%). Against 46 measured levels of main-group defects in bulk crystals, placed in the middle of such stacks' channels, HSE06 gave a value for 43, and was 0.13 eV off on average (7% of the gap). That missed our marks, but beat predicting no change between like cases. Against 24 measured levels of transition metals placed likewise, HSE06 was 0.18 eV off on average (13% of the gap). That passed our check. Against 9 measured levels in insulators, which are less surely assigned, HSE06 gave a value for 7, and was 0.54 eV off on average (8% of the insulator's calculated gap), mostly too low. That missed our marks, but beat predicting no change between like cases. Against 36 measured valence offsets at insulators, HSE06 was 0.73 eV off on average (36% of their size), mostly too low. That missed our marks, but beat predicting no change between like cases. HSE06's isotropic hyperfine couplings were a median of 22% from 9 measured ones. That missed our marks, but beat predicting no change between like cases. A 4×4 k-mesh moved r²SCAN's formation energies of seven defects by up to 0.03 eV (about 1%) in a stack on Si that is 12 Å wide, and a Si vacancy's by 0.18 eV (about 5%) in one of 11 Å. The search for forms had one round unless the method says two, and it can miss a lower one, above all in a glass. After one round, a harder search put some charge over 0.1 eV lower in r²SCAN in 18 of 70 random defects, by 0.55 eV on average (19% of those formation energies) and up to 1.3. After two, a third round did so in 8 of 50 others, by 0.47 eV on average (23% of those formation energies) and up to 1.0. A state with fewer than two unpaired electrons had our DFT code's light search for lower electronic states, and its standard one lowered none of 180 such states. In 139 defects, VASP's r²SCAN levels on the same structures differed by 0.02 eV on average (0.8% of the first layer's HSE06 gap).", "notes": ["A cell of twice the area moves HSE06's energy of charge +2 by -0.22 eV, so the values aren't converged to better than that.", "The clean stack has this site as it stands, so the formation energies are only those of charging or reshaping it.", "The defect may have further levels in its own layer's wider gap, since a charge whose orbital lies in the bands of amorphous InGaZn₄O₇ can't be kept on it here.", "A level within about 1 eV of an edge of amorphous HfO₂ may be that of a carrier which the glass traps by itself, beside the defect.", "In HSE06 the valence band of amorphous HfO₂ reaches into the gap of amorphous InGaZn₄O₇, to 0.08 eV, so a level or a Fermi level under that lies in that band."], "conventions": "Edges, levels and orbitals count from each functional's own valence edge of amorphous InGaZn₄O₇, where that layer comes nearest to the defect. A formation energy has the Fermi level there. Atoms keep their numbers in the clean stack. The near atoms' places count from the defect's centre, with z across the layers. Each is at its periodic image nearest that, so a bond may cross the cell's edge. An IAO charge is an atom's charge in our DFT code's intrinsic atomic orbitals. A distortion includes any shift of whole layers against each other, which so small a cell can exaggerate.", "the_site_in_the_clean_stack_in_HSE06": {"atoms": [{"atom": "O94", "bonds_angstrom": ["Hf 1.881", "Hf 2.085", "Hf 2.806"], "bond_angles_degrees": [85.0, 126.7, 139.7], "iao_charge": -0.71}]}, "band_edges_eV": {"HSE06": {"amorphous InGaZn₄O₇": {"valence": 0.0, "conduction": 2.47}, "amorphous HfO₂": {"valence": 0.08, "conduction": 5.64}}, "HISS": {"amorphous InGaZn₄O₇": {"valence": 0.0, "conduction": 3.4}, "amorphous HfO₂": {"valence": 0.06, "conduction": 6.42}}, "TASK": {"amorphous InGaZn₄O₇": {"valence": 0.0, "conduction": 2.25}, "amorphous HfO₂": {"valence": -0.11, "conduction": 5.21}}, "r²SCAN": {"amorphous InGaZn₄O₇": {"valence": 0.0, "conduction": 1.32}, "amorphous HfO₂": {"valence": -0.04, "conduction": 4.4}}}, "lowest held charges as the Fermi level rises through the gap of amorphous InGaZn₄O₇": {"HSE06": ["+2", "+1", "0"], "HISS": ["+2", "+1", "0"], "TASK": ["+1", "0"], "r²SCAN": ["+1", "0"]}, "charge_transition_levels": [{"charges": "+2/+1", "eV": {"HSE06": 0.95, "HISS": 1.33, "TASK": -0.19}, "against amorphous InGaZn₄O₇": {"in the gap": ["HSE06", "HISS"], "under the valence edge": ["TASK"]}, "in_HSE06": {"both_charges_can_be_the_lowest": true, "note": "The two charges differ in their bonds, so the distortion and any relaxation energy include that rebonding, which may have a barrier.", "from the edges of amorphous InGaZn₄O₇, eV": {"over_valence": 0.95, "under_conduction": 1.52}, "from the edges of amorphous HfO₂, eV": {"over_valence": 0.87, "under_conduction": 4.69}, "eV in a cell of twice the area": 1.09}}, {"charges": "+1/0", "eV": {"HSE06": 1.01, "HISS": 1.52, "TASK": 0.08, "r²SCAN": 0.18}, "against amorphous InGaZn₄O₇": {"in the gap": ["HSE06", "HISS", "TASK", "r²SCAN"]}, "in_HSE06": {"both_charges_can_be_the_lowest": true, "mass_weighted_distortion_angstrom_root_u": 7.6, "note": "The two charges differ in their bonds, so the distortion and any relaxation energy include that rebonding, which may have a barrier.", "from the edges of amorphous InGaZn₄O₇, eV": {"over_valence": 1.01, "under_conduction": 1.46}, "from the edges of amorphous HfO₂, eV": {"over_valence": 0.92, "under_conduction": 4.63}, "at the fixed atoms of charge +1": {"vertical_level_eV": 2.71, "relaxation_energy_eV": 1.7}, "eV in a cell of twice the area": 1.09}}], "U = E(q+1) + E(q−1) − 2E(q), in eV, by q": {"+1": {"HSE06": 0.06, "HISS": 0.19, "TASK": 0.27}}, "charge_states": [{"charge": "+2", "formation_energy_eV": {"HSE06": -1.96, "HISS": -2.84}, "in_HSE06": {"net_spin_moment_mu_B": 0, "atoms": [{"atom": "O94", "bonds_angstrom": {"O69": 1.449, "Hf147": 2.161, "Hf171": 2.171}, "bond_angles_degrees": [76.4, 126.2, 127.5], "iao_charge": -0.4, "iao_charge_in_the_clean_stack": -0.71}, {"atom": "Zn54", "bonds_angstrom": {"O99": 1.978, "O206": 2.041, "O260": 2.072, "O255": 2.097}, "bond_angles_degrees": [75.8, 83.6, 83.7, 123.8, 132.7, 152.5], "iao_charge": 1.52, "iao_charge_in_the_clean_stack": 1.54}, {"atom": "O69", "bonds_angstrom": {"O94": 1.449, "Hf153": 2.231, "Hf147": 2.301, "Hf144": 2.317}, "bond_angles_degrees": [65.9, 99.0, 101.6, 103.4, 119.1, 156.8], "iao_charge": -0.43, "iao_charge_in_the_clean_stack": -0.86}, {"atom": "Hf178", "bonds_angstrom": {"O258": 2.057, "O194": 2.064, "O205": 2.096, "O224": 2.14, "O229": 2.144, "O237": 2.255, "O72": 2.269}, "iao_charge": 1.52, "iao_charge_in_the_clean_stack": 1.52}], "new_bonds_angstrom": {"O69–O94": 1.45}, "broken_bonds_angstrom": {"Zn54–O69": 2.6, "O94–Hf178": 3.12}, "largest_move_of_a_host_atom_angstrom": {"within 5 Å": 0.57, "beyond": 0.17}, "localised_orbitals": [{"eV": 4.76, "spin": "both", "filling": 0.0, "share_on_the_near_atoms": 0.68, "largest_shares": {"O94": 0.21, "O69": 0.2, "Hf171": 0.1, "Hf153": 0.06}}], "included_correction_for_periodic_images_eV": 0.18, "near_atoms_angstrom": {"O94": [-0.49, 0.25, 0.1], "O69": [-1.89, 0.65, 0.17], "Hf171": [1.22, 1.58, 0.19], "Hf147": [-1.29, -0.97, 1.69], "O229": [0.5, -2.15, 0.8], "O202": [0.6, -0.42, 2.67], "O247": [-0.35, 2.69, -0.68], "O248": [2.74, 0.23, 0.62], "O205": [1.52, -1.6, -1.76], "Hf178": [-0.23, -2.59, -1.16], "O224": [-1.96, -2.14, 0.0], "O194": [-1.19, -1.28, -2.42], "O75": [1.86, 1.75, -1.75], "O88": [0.73, 2.32, 1.98], "Hf153": [-2.85, -0.58, -1.43], "O200": [-1.89, 1.43, -2.23], "Hf173": [2.31, -1.38, 1.91], "O99": [-1.82, 0.84, 2.77], "Hf144": [-2.5, 2.76, -0.57], "O255": [-3.26, -1.13, 2.2], "Zn54": [-3.66, 0.92, 2.05], "O237": [0.0, -4.51, 0.0], "O258": [0.62, -3.96, -2.45], "O206": [-4.22, 2.11, 0.49], "O72": [-1.89, -3.94, -1.93], "O260": [5.37, 0.29, 1.98]}}, "change of HSE06's formation energy in a cell of twice the area, eV": -0.22}, {"charge": "+1", "formation_energy_eV": {"HSE06": -1.01, "HISS": -1.51, "r²SCAN": -0.18}, "in_HSE06": {"net_spin_moment_mu_B": 1, "atoms": [{"atom": "O94", "bonds_angstrom": {"Hf171": 2.128, "Hf147": 2.209}, "bond_angles_degrees": [135.1], "iao_charge": -0.45, "iao_charge_in_the_clean_stack": -0.71}], "new_bonds_angstrom": {"Hf171–O227": 2.39}, "largest_move_of_a_host_atom_angstrom": {"within 5 Å": 0.46, "beyond": 0.14}, "hirshfeld_spins": {"O94": 0.8}, "hyperfine_couplings_MHz": [{"atom": "O94", "isotope": "O-17", "isotropic": -51.2, "principal_values": [-313.9, 79.9, 80.5]}, {"atom": "O229", "isotope": "O-17", "isotropic": -22.1, "principal_values": [-42.7, -11.9, -11.7]}, {"atom": "O247", "isotope": "O-17", "isotropic": -15.2, "principal_values": [-32.6, -6.6, -6.5]}, {"atom": "O69", "isotope": "O-17", "isotropic": -10.4, "principal_values": [-25.7, -2.8, -2.6]}], "localised_orbitals": [{"eV": 2.43, "spin": "down", "filling": 0.0, "share_on_the_near_atoms": 0.94, "largest_shares": {"O94": 0.73}}], "included_correction_for_periodic_images_eV": 0.04, "near_atoms_angstrom": {"O94": [0.1, 0.18, 0.09], "Hf147": [-1.22, -0.82, 1.55], "Hf171": [1.58, 1.71, 0.18], "O229": [0.55, -2.14, 0.77], "O69": [-2.38, 0.65, 0.22], "O247": [-0.29, 2.64, -0.63], "O202": [0.65, -0.4, 2.67], "O224": [-1.9, -2.1, -0.04], "Hf178": [-0.19, -2.61, -1.18], "O205": [1.55, -1.62, -1.8], "O248": [2.88, 0.2, 0.66], "O194": [-1.14, -1.28, -2.45], "O75": [1.85, 1.76, -1.85], "Hf153": [-2.77, -0.57, -1.4], "O88": [0.77, 2.41, 1.94], "O200": [-1.8, 1.4, -2.24], "Hf173": [2.31, -1.36, 1.91]}}, "change of HSE06's formation energy in a cell of twice the area, eV": -0.08}, {"charge": "0", "formation_energy_eV": {"HSE06": 0.0, "HISS": 0.01, "r²SCAN": 0.0}, "in_HSE06": {"net_spin_moment_mu_B": 0, "atoms": [{"atom": "O94", "bonds_angstrom": {"Hf171": 1.881, "Hf147": 2.085, "Hf178": 2.807}, "bond_angles_degrees": [85.0, 126.8, 139.6], "iao_charge": -0.71, "iao_charge_in_the_clean_stack": -0.71}], "largest_move_of_a_host_atom_angstrom": {"within 5 Å": 0.0, "beyond": 0.04}, "included_correction_for_periodic_images_eV": 0.0, "near_atoms_angstrom": {"O94": [0.0, 0.0, 0.0], "Hf171": [1.22, 1.42, 0.16], "Hf147": [-1.2, -0.8, 1.51], "O229": [0.62, -2.27, 0.8], "O69": [-2.44, 0.67, 0.21], "O202": [0.66, -0.37, 2.62], "O247": [-0.34, 2.67, -0.67], "Hf178": [-0.16, -2.56, -1.14], "O224": [-1.9, -2.11, -0.04], "O205": [1.59, -1.61, -1.8], "O248": [2.88, 0.22, 0.65], "O194": [-1.11, -1.27, -2.46], "O75": [1.83, 1.72, -1.79], "Hf153": [-2.73, -0.54, -1.41], "O88": [0.72, 2.41, 1.88], "O200": [-1.8, 1.41, -2.25], "Hf173": [2.32, -1.38, 1.87]}}, "change of HSE06's formation energy in a cell of twice the area, eV": 0.0}], "charges_tried_and_not_held": {"r²SCAN": {"+2": "a hole lay in the stack's own filled states, wholly or in part"}}, "agreement_of_the_functionals": {"formation_energies_of_one_sign": "2 of 2"}, "run_times": ["r²SCAN relaxation in our DFT code, 8 runs (263 atoms): 108 to 1,007 s each on 16 vCPUs (AMD EPYC, Intel Xeon, Intel Xeon Platinum 8375C).", "search of the defect's forms with the learned potential PET-MAD, 2 runs (263 atoms): 202 to 308 s each on 16 vCPUs (AMD EPYC).", "r²SCAN single point with a search for lower states in our DFT code, 3 runs (263 atoms): 173 to 553 s each on 32 vCPUs (AMD EPYC, Intel Xeon).", "r²SCAN rough single points on the proposed forms in our DFT code (263 atoms): 194 s on 16 vCPUs (AMD EPYC).", "relaxations with a learned potential, and not DFT, 4 runs (263 atoms): 6 to 7 s each on one shared H100.", "r²SCAN relaxation in our DFT code (263 atoms): 30 s on one H100.", "HSE06 relaxation in our DFT code, 2 runs (263 to 526 atoms): 42 to 44 s each on one H200.", "HSE06 single point with a search for lower states in our DFT code (263 atoms): 1,211 s on 32 vCPUs (AMD EPYC).", "HSE06 relaxation in our DFT code, 6 runs (263 to 526 atoms): 29 to 155 s each on one H100.", "HSE06 single point with a search for lower states in our DFT code, 4 runs (263 atoms): 63 to 81 s each on one H100.", "HISS single point with a search for lower states in our DFT code, 3 runs (263 atoms): 84 to 109 s each on one H100.", "HISS single point with a search for lower states in our DFT code (263 atoms): 1,617 s on 32 vCPUs (AMD EPYC).", "TASK single point with a search for lower states in our DFT code, 3 runs (263 atoms): 19 to 24 s each on one H100.", "TASK single point with a search for lower states in our DFT code (263 atoms): 174 s on 32 vCPUs (AMD EPYC)."]}